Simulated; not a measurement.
{"material": "amorphous Be₀.₆La₀.₄O₁.₂ on 4H-SiC", "family": "amorphous insulators on GaN and silicon carbide", "design": {"channel": "4H-SiC", "host": "Be", "guest": "La", "share": 0.4, "nitrogen": 0}, "what": "one periodic stack of amorphous Be₀.₆La₀.₄O₁.₂ and 4H-SiC(0001), with two interfaces", "formula": "Be30La20C120H24O72Si120", "method": "Quenched from the melt with the learned potential PET-MAD, and partly relaxed in r²SCAN with the channel's inner planes held. The barriers use this stack's line-up, HSE06 edges for the channel, and dielectric-dependent PBE0 edges for the vibrating glass. The channel is two mirrored halves, whose backs are capped with hydrogen and face each other across a gap.", "check_against_measurements": {"summary": "Barriers for holes were compared with 18 photoemission values from three groups, mostly of simple oxides on GaN. A change of insulator within one group's values was 0.63 eV off, against 1.03 eV for predicting no change, but among the metal oxides alone it was hardly better than predicting no change. Barriers for electrons failed the same check (1.6 eV off, no better than no change), and oxynitrides, the interface's own dipole and the other properties are unchecked.", "properties": {"barrier for holes": {"bar": "missed, with an error in a change of 0.63 eV, where 0.5 was allowed and predicting no change gives 1.03", "least_change_taken_as_resolved": "0.65 eV"}}, "failed": {"barrier for electrons": "an error in a change of 1.63 eV, against a bar of 0.50 and 1.60 for predicting no change"}}, "known_limit": "Against 12 measured cases on GaN and SiC, ten of this method's conduction edges were within about 0.8 eV, as often high as low. MgO's was about 3 eV too low, and that of an oxide of Al and Ti 1.5 eV too high. So a change in the barrier for electrons between insulators was no better than predicting none.", "caveats": ["By our own rule, a cell is partly crystallised if its cations' strongest Bragg peak is over half a perfect crystal's. Glassy ones have 0.15 to 0.4 of it, and some lie between.", "The hybrid's gaps of these glasses can miss those of real films by about 2 eV either way. Silica's is 9.9 eV against a measured 8.9 (Afanas'ev and Stesmans, 2000), and MgO's barriers on GaN are 2.3 eV for holes and 0.1 for electrons, against a measured 1.2 and 2.8 (Supardan and colleagues, 2019)."], "quench_ps": 14.4, "partly_crystallised": false, "strongest_bragg_peak_of_the_cations": 0.166, "barriers_ev": {"electrons": 1.2, "holes": 1.809}, "r2scan_gap_at_one_k_point_ev": 1.685, "largest_force_left_ev_angstrom": 0.13, "structure_from_learned_potential": {"lattice_angstrom": [[9.228, 5.328, 0.0], [-9.228, 5.328, 0.0], [0.0, 0.0, 44.77]], "sites_fractional": [["Si", 0.9985, 0.5023, 0.6121], ["Si", 0.1617, 0.8294, 0.6125], ["Si", 0.0002, 0.0027, 0.6148], ["Si", 0.1623, 0.335, 0.6132], ["Si", 0.3303, 0.6693, 0.6128], ["Si", 0.332, 0.1687, 0.6117], ["Si", 0.5017, 0.5089, 0.6137], ["Si", 0.6658, 0.8447, 0.612], ["Si", 0.4963, 0.0021, 0.6114], ["Si", 0.6651, 0.3365, 0.6034], ["Si", 0.8347, 0.6723, 0.6132], ["Si", 0.8332, 0.1714, 0.6115], ["C", 0.1637, 0.6662, 0.5975], ["C", 0.3292, 0.9993, 0.5984], ["C", 0.1654, 0.1689, 0.599], ["C", 0.3325, 0.5024, 0.5991], ["C", 0.4971, 0.8367, 0.5978], ["C", 0.4989, 0.339, 0.5981], ["C", 0.6684, 0.6745, 0.5996], ["C", 0.8359, 0.0057, 0.5983], ["C", 0.6642, 0.1682, 0.5971], ["C", 0.8323, 0.5042, 0.5978], ["C", 0.9996, 0.8363, 0.5988], ["C", 0.9977, 0.3367, 0.5981], ["Si", 0.1664, 0.6664, 0.5558], ["Si", 0.3317, 0.9988, 0.556], ["Si", 0.1656, 0.1664, 0.5565], ["Si", 0.3331, 0.5006, 0.5566], ["Si", 0.4991, 0.8334, 0.5558], ["Si", 0.499, 0.3346, 0.5551], ["Si", 0.6671, 0.6687, 0.5566], ["Si", 0.8345, 0.0009, 0.5562], ["Si", 0.6662, 0.1661, 0.5546], ["Si", 0.8341, 0.5016, 0.5549], ["Si", 1.0, 0.8344, 0.5564], ["Si", 0.0003, 0.334, 0.5559], ["C", 0.1667, 0.5, 0.5419], ["C", 0.3333, 0.8333, 0.5419], ["C", 0.1667, 1.0, 0.5419], ["C", 0.3333, 0.3333, 0.5419], ["C", 0.5, 0.6667, 0.5419], ["C", 0.5, 0.1667, 0.5419], ["C", 0.6667, 0.5, 0.5419], ["C", 0.8333, 0.8333, 0.5419], ["C", 0.6667, 1.0, 0.5419], ["C", 0.8333, 0.3333, 0.5419], ["C", 0.0, 0.6667, 0.5419], ["C", 0.0, 0.1667, 0.5419], ["Si", 0.1667, 0.5, 0.4996], ["Si", 0.3333, 0.8333, 0.4996], ["Si", 0.1667, 1.0, 0.4996], ["Si", 0.3333, 0.3333, 0.4996], ["Si", 0.5, 0.6667, 0.4996], ["Si", 0.5, 0.1667, 0.4996], ["Si", 0.6667, 0.5, 0.4996], ["Si", 0.8333, 0.8333, 0.4996], ["Si", 0.6667, 1.0, 0.4996], ["Si", 0.8333, 0.3333, 0.4996], ["Si", 0.0, 0.6667, 0.4996], ["Si", 0.0, 0.1667, 0.4996], ["C", 0.1667, 0.6667, 0.4855], ["C", 0.3333, 0.0, 0.4855], ["C", 0.1667, 0.1667, 0.4855], ["C", 0.3333, 0.5, 0.4855], ["C", 0.5, 0.8333, 0.4855], ["C", 0.5, 0.3333, 0.4855], ["C", 0.6667, 0.6667, 0.4855], ["C", 0.8333, 0.0, 0.4855], ["C", 0.6667, 0.1667, 0.4855], ["C", 0.8333, 0.5, 0.4855], ["C", 0.0, 0.8333, 0.4855], ["C", 0.0, 0.3333, 0.4855], ["Si", 0.1667, 0.6667, 0.4434], ["Si", 0.3333, 0.0, 0.4434], ["Si", 0.1667, 0.1667, 0.4434], ["Si", 0.3333, 0.5, 0.4434], ["Si", 0.5, 0.8333, 0.4434], ["Si", 0.5, 0.3333, 0.4434], ["Si", 0.6667, 0.6667, 0.4434], ["Si", 0.8333, 0.0, 0.4434], ["Si", 0.6667, 0.1667, 0.4434], ["Si", 0.8333, 0.5, 0.4434], ["Si", 0.0, 0.8333, 0.4434], ["Si", 0.0, 0.3333, 0.4434], ["C", 1.0, 0.5, 0.4294], ["C", 0.1667, 0.8333, 0.4294], ["C", 0.0, 0.0, 0.4294], ["C", 0.1667, 0.3333, 0.4294], ["C", 0.3333, 0.6667, 0.4294], ["C", 0.3333, 0.1667, 0.4294], ["C", 0.5, 0.5, 0.4294], ["C", 0.6667, 0.8333, 0.4294], ["C", 0.5, 1.0, 0.4294], ["C", 0.6667, 0.3333, 0.4294], ["C", 0.8333, 0.6667, 0.4294], ["C", 0.8333, 0.1667, 0.4294], ["Si", 1.0, 0.5, 0.3871], ["Si", 0.1667, 0.8333, 0.3871], ["Si", 0.0, 0.0, 0.3871], ["Si", 0.1667, 0.3333, 0.3871], ["Si", 0.3333, 0.6667, 0.3871], ["Si", 0.3333, 0.1667, 0.3871], ["Si", 0.5, 0.5, 0.3871], ["Si", 0.6667, 0.8333, 0.3871], ["Si", 0.5, 1.0, 0.3871], ["Si", 0.6667, 0.3333, 0.3871], ["Si", 0.8333, 0.6667, 0.3871], ["Si", 0.8333, 0.1667, 0.3871], ["C", 0.1667, 0.6667, 0.3731], ["C", 0.3333, 0.0, 0.3731], ["C", 0.1667, 0.1667, 0.3731], ["C", 0.3333, 0.5, 0.3731], ["C", 0.5, 0.8333, 0.3731], ["C", 0.5, 0.3333, 0.3731], ["C", 0.6667, 0.6667, 0.3731], ["C", 0.8333, 0.0, 0.3731], ["C", 0.6667, 0.1667, 0.3731], ["C", 0.8333, 0.5, 0.3731], ["C", 0.0, 0.8333, 0.3731], ["C", 0.0, 0.3333, 0.3731], ["H", 0.1667, 0.6667, 0.3492], ["H", 0.3333, 0.0, 0.3492], ["H", 0.1667, 0.1667, 0.3492], ["H", 0.3333, 0.5, 0.3492], ["H", 0.5, 0.8333, 0.3492], ["H", 0.5, 0.3333, 0.3492], ["H", 0.6667, 0.6667, 0.3492], ["H", 0.8333, 0.0, 0.3492], ["H", 0.6667, 0.1667, 0.3492], ["H", 0.8333, 0.5, 0.3492], ["H", 0.0, 0.8333, 0.3492], ["H", 0.0, 0.3333, 0.3492], ["Si", 0.0016, 0.5002, 0.0014], ["Si", 0.1654, 0.8332, 0.9983], ["Si", 0.0046, 0.0096, 0.9995], ["Si", 0.1679, 0.3367, 0.0011], ["Si", 0.3295, 0.6627, 0.9985], ["Si", 0.3389, 0.1639, 0.0019], ["Si", 0.4964, 0.4942, 0.9992], ["Si", 0.6707, 0.8341, 0.9984], ["Si", 0.5007, 0.9985, 0.9987], ["Si", 0.6649, 0.3289, 0.001], ["Si", 0.8298, 0.6624, 0.9995], ["Si", 0.8385, 0.1694, 0.0006], ["C", 0.1673, 0.6686, 0.0139], ["C", 0.3336, 0.9952, 0.0142], ["C", 0.1719, 0.1704, 0.0138], ["C", 0.3338, 0.5006, 0.0139], ["C", 0.5001, 0.831, 0.0117], ["C", 0.5016, 0.3328, 0.015], ["C", 0.6644, 0.6644, 0.013], ["C", 0.8352, 0.001, 0.0139], ["C", 0.6679, 0.1636, 0.0139], ["C", 0.8326, 0.4979, 0.0138], ["C", 0.9984, 0.8355, 0.0121], ["C", 0.0017, 0.3341, 0.0154], ["Si", 0.1673, 0.6676, 0.0561], ["Si", 0.3333, 0.9984, 0.0563], ["Si", 0.1675, 0.1673, 0.0564], ["Si", 0.3334, 0.5003, 0.0562], ["Si", 0.4997, 0.8328, 0.0553], ["Si", 0.5004, 0.3336, 0.0567], ["Si", 0.6661, 0.6663, 0.0557], ["Si", 0.8334, 0.9998, 0.0562], ["Si", 0.6666, 0.1657, 0.0562], ["Si", 0.833, 0.4997, 0.0562], ["Si", 0.9997, 0.8339, 0.0555], ["Si", 0.0003, 0.3335, 0.0569], ["C", 0.1667, 0.5, 0.0702], ["C", 0.3333, 0.8333, 0.0702], ["C", 0.1667, 1.0, 0.0702], ["C", 0.3333, 0.3333, 0.0702], ["C", 0.5, 0.6667, 0.0702], ["C", 0.5, 0.1667, 0.0702], ["C", 0.6667, 0.5, 0.0702], ["C", 0.8333, 0.8333, 0.0702], ["C", 0.6667, 1.0, 0.0702], ["C", 0.8333, 0.3333, 0.0702], ["C", 0.0, 0.6667, 0.0702], ["C", 0.0, 0.1667, 0.0702], ["Si", 0.1667, 0.5, 0.1125], ["Si", 0.3333, 0.8333, 0.1125], ["Si", 0.1667, 1.0, 0.1125], ["Si", 0.3333, 0.3333, 0.1125], ["Si", 0.5, 0.6667, 0.1125], ["Si", 0.5, 0.1667, 0.1125], ["Si", 0.6667, 0.5, 0.1125], ["Si", 0.8333, 0.8333, 0.1125], ["Si", 0.6667, 1.0, 0.1125], ["Si", 0.8333, 0.3333, 0.1125], ["Si", 0.0, 0.6667, 0.1125], ["Si", 0.0, 0.1667, 0.1125], ["C", 0.1667, 0.6667, 0.1266], ["C", 0.3333, 0.0, 0.1266], ["C", 0.1667, 0.1667, 0.1266], ["C", 0.3333, 0.5, 0.1266], ["C", 0.5, 0.8333, 0.1266], ["C", 0.5, 0.3333, 0.1266], ["C", 0.6667, 0.6667, 0.1266], ["C", 0.8333, 0.0, 0.1266], ["C", 0.6667, 0.1667, 0.1266], ["C", 0.8333, 0.5, 0.1266], ["C", 0.0, 0.8333, 0.1266], ["C", 0.0, 0.3333, 0.1266], ["Si", 0.1667, 0.6667, 0.1687], ["Si", 0.3333, 0.0, 0.1687], ["Si", 0.1667, 0.1667, 0.1687], ["Si", 0.3333, 0.5, 0.1687], ["Si", 0.5, 0.8333, 0.1687], ["Si", 0.5, 0.3333, 0.1687], ["Si", 0.6667, 0.6667, 0.1687], ["Si", 0.8333, 0.0, 0.1687], ["Si", 0.6667, 0.1667, 0.1687], ["Si", 0.8333, 0.5, 0.1687], ["Si", 0.0, 0.8333, 0.1687], ["Si", 0.0, 0.3333, 0.1687], ["C", 1.0, 0.5, 0.1827], ["C", 0.1667, 0.8333, 0.1827], ["C", 0.0, 0.0, 0.1827], ["C", 0.1667, 0.3333, 0.1827], ["C", 0.3333, 0.6667, 0.1827], ["C", 0.3333, 0.1667, 0.1827], ["C", 0.5, 0.5, 0.1827], ["C", 0.6667, 0.8333, 0.1827], ["C", 0.5, 1.0, 0.1827], ["C", 0.6667, 0.3333, 0.1827], ["C", 0.8333, 0.6667, 0.1827], ["C", 0.8333, 0.1667, 0.1827], ["Si", 1.0, 0.5, 0.225], ["Si", 0.1667, 0.8333, 0.225], ["Si", 0.0, 0.0, 0.225], ["Si", 0.1667, 0.3333, 0.225], ["Si", 0.3333, 0.6667, 0.225], ["Si", 0.3333, 0.1667, 0.225], ["Si", 0.5, 0.5, 0.225], ["Si", 0.6667, 0.8333, 0.225], ["Si", 0.5, 1.0, 0.225], ["Si", 0.6667, 0.3333, 0.225], ["Si", 0.8333, 0.6667, 0.225], ["Si", 0.8333, 0.1667, 0.225], ["C", 0.1667, 0.6667, 0.239], ["C", 0.3333, 0.0, 0.239], ["C", 0.1667, 0.1667, 0.239], ["C", 0.3333, 0.5, 0.239], ["C", 0.5, 0.8333, 0.239], ["C", 0.5, 0.3333, 0.239], ["C", 0.6667, 0.6667, 0.239], ["C", 0.8333, 0.0, 0.239], ["C", 0.6667, 0.1667, 0.239], ["C", 0.8333, 0.5, 0.239], ["C", 0.0, 0.8333, 0.239], ["C", 0.0, 0.3333, 0.239], ["H", 0.1667, 0.6667, 0.2629], ["H", 0.3333, 0.0, 0.2629], ["H", 0.1667, 0.1667, 0.2629], ["H", 0.3333, 0.5, 0.2629], ["H", 0.5, 0.8333, 0.2629], ["H", 0.5, 0.3333, 0.2629], ["H", 0.6667, 0.6667, 0.2629], ["H", 0.8333, 0.0, 0.2629], ["H", 0.6667, 0.1667, 0.2629], ["H", 0.8333, 0.5, 0.2629], ["H", 0.0, 0.8333, 0.2629], ["H", 0.0, 0.3333, 0.2629], ["O", 0.0708, 0.8697, 0.7783], ["O", 0.8207, 0.6466, 0.9629], ["O", 0.1252, 0.6709, 0.752], ["O", 0.1524, 0.8033, 0.6495], ["La", 0.4779, 0.1823, 0.8657], ["O", 0.8957, 0.2754, 0.7942], ["La", 0.7012, 0.7335, 0.6847], ["Be", 0.0312, 0.0274, 0.6839], ["O", 0.0113, 0.4967, 0.9651], ["O", 0.1062, 0.827, 0.8971], ["O", 0.7734, 0.6043, 0.9021], ["O", 0.8092, 0.169, 0.6473], ["O", 0.7956, 0.89, 0.8976], ["O", 0.7107, 0.3173, 0.7294], ["Be", 0.0191, 0.7168, 0.764], ["O", 0.8314, 0.2691, 0.9006], ["Be", 0.8061, 0.0416, 0.7216], ["La", 0.3187, 0.3968, 0.6845], ["O", 0.3549, 0.1766, 0.6473], ["O", 0.6996, 0.0465, 0.6964], ["O", 0.4972, 0.1836, 0.916], ["O", 0.4121, 0.7671, 0.7537], ["O", 0.3143, 0.0724, 0.7477], ["Be", 0.1289, 0.1588, 0.7971], ["La", 0.9763, 0.0097, 0.8627], ["O", 0.701, 0.5385, 0.7058], ["O", 0.4248, 0.4416, 0.8985], ["Be", 0.3688, 0.2908, 0.8085], ["Be", 0.1285, 0.6564, 0.7165], ["La", 0.4488, 0.5858, 0.8029], ["O", 0.7138, 0.9751, 0.7515], ["O", 0.1651, 0.5122, 0.7098], ["O", 0.9604, 0.2066, 0.7241], ["Be", 0.9806, 0.6491, 0.6639], ["O", 0.1457, 0.3315, 0.649], ["O", 0.4796, 0.4755, 0.963], ["Be", 0.1719, 0.0246, 0.7644], ["O", 0.0382, 0.2074, 0.9131], ["O", 0.3236, 0.6812, 0.6488], ["Be", 0.3252, 0.1461, 0.7156], ["La", 0.5788, 0.8638, 0.8546], ["O", 0.5054, 0.013, 0.9615], ["O", 0.1223, 0.4973, 0.915], ["O", 0.7085, 0.7513, 0.8286], ["O", 0.1586, 0.834, 0.9617], ["O", 0.2245, 0.5848, 0.7953], ["La", 0.1061, 0.3892, 0.7624], ["Be", 0.5786, 0.8487, 0.768], ["O", 0.1698, 0.1376, 0.703], ["O", 0.3043, 0.6389, 0.9619], ["O", 0.6848, 0.8424, 0.9619], ["O", 0.8602, 0.635, 0.7546], ["La", 0.8244, 0.4459, 0.9289], ["O", 0.9051, 0.5701, 0.8156], ["Be", 0.1493, 0.494, 0.9496], ["La", 0.7441, 0.3611, 0.7851], ["La", 0.7422, 0.5632, 0.8505], ["La", 0.1334, 0.6445, 0.8362], ["O", 0.7235, 0.3287, 0.8515], ["O", 0.9746, 0.0813, 0.8136], ["La", 0.5049, 0.0089, 0.7285], ["Be", 0.0118, 0.1942, 0.9493], ["O", 0.2857, 0.8518, 0.7998], ["O", 0.4611, 0.6509, 0.7052], ["O", 0.2244, 0.1154, 0.8768], ["Be", 0.4253, 0.3771, 0.7505], ["La", 0.9031, 0.3351, 0.6904], ["La", 0.2925, 0.2501, 0.9282], ["O", 0.9958, 0.9947, 0.6509], ["O", 0.3594, 0.4762, 0.7516], ["O", 0.5094, 0.8206, 0.9069], ["O", 0.1532, 0.3405, 0.9636], ["O", 0.6503, 0.3071, 0.9645], ["O", 0.4719, 0.3289, 0.7789], ["O", 0.1009, 0.8719, 0.8396], ["O", 0.2632, 0.1041, 0.8025], ["O", 0.3681, 0.63, 0.8496], ["Be", 0.0425, 0.1127, 0.7273], ["O", 0.3602, 0.1565, 0.966], ["Be", 0.1817, 0.922, 0.8081], ["La", 0.8388, 0.8556, 0.7796], ["O", 0.978, 0.619, 0.6998], ["Be", 0.504, 0.1641, 0.9506], ["Be", 0.8822, 0.1626, 0.8176], ["O", 0.6034, 0.7066, 0.7627], ["Be", 0.8362, 0.2736, 0.8629], ["O", 0.9824, 0.51, 0.6482], ["Be", 0.1975, 0.9234, 0.8693], ["Be", 0.6175, 0.3821, 0.7172], ["Be", 0.0109, 0.3424, 0.8992], ["Be", 0.4539, 0.9504, 0.7983], ["O", 0.3531, 0.9264, 0.867], ["O", 0.5205, 0.1074, 0.7865], ["O", 0.408, 0.0909, 0.6955], ["Be", 0.3172, 0.6541, 0.7035], ["O", 0.506, 0.0203, 0.6481], ["O", 0.0196, 0.0471, 0.9627], ["La", 0.2549, 0.3907, 0.8623], ["O", 0.0914, 0.1157, 0.7613], ["La", 0.5809, 0.646, 0.9248], ["La", 0.2893, 0.795, 0.9216], ["La", 0.9569, 0.8373, 0.9312], ["Be", 0.6768, 0.0231, 0.6623], ["Be", 0.2641, 0.7241, 0.7737], ["O", 0.9064, 0.9596, 0.7099], ["O", 0.0236, 0.3736, 0.8618], ["Be", 0.848, 0.5917, 0.7215], ["O", 0.851, 0.6694, 0.6494], ["O", 0.5106, 0.5182, 0.6498], ["Be", 0.4611, 0.6446, 0.7409], ["O", 0.2349, 0.3237, 0.8063], ["O", 0.4482, 0.3235, 0.72], ["O", 0.7942, 0.1118, 0.848], ["O", 0.6633, 0.8741, 0.6479], ["O", 0.2808, 0.776, 0.6993], ["Be", 0.2646, 0.7683, 0.6651], ["La", 0.7105, 0.0347, 0.9251], ["Be", 0.4199, 0.0942, 0.663], ["O", 0.8627, 0.1786, 0.9639], ["O", 0.5486, 0.8769, 0.8026], ["O", 0.4697, 0.3825, 0.836], ["Be", 0.4039, 0.1506, 0.7774]]}, "structure_after_r2scan": {"lattice_angstrom": [[9.228, 5.328, 0.0], [-9.228, 5.328, 0.0], [0.0, 0.0, 44.77]], "sites_fractional": [["Si", 0.9983, 0.4987, 0.6118], ["Si", 0.1613, 0.8264, 0.6128], ["Si", 0.0004, 0.9999, 0.6145], ["Si", 0.1628, 0.3328, 0.6134], ["Si", 0.3307, 0.6673, 0.6125], ["Si", 0.3334, 0.167, 0.612], ["Si", 0.5013, 0.5056, 0.6133], ["Si", 0.6659, 0.8406, 0.6117], ["Si", 0.4974, 0.9998, 0.6111], ["Si", 0.6654, 0.3346, 0.6034], ["Si", 0.8348, 0.6693, 0.6131], ["Si", 0.8329, 0.168, 0.6114], ["C", 0.1638, 0.6642, 0.5974], ["C", 0.3293, 0.9973, 0.5986], ["C", 0.1664, 0.1671, 0.5991], ["C", 0.3325, 0.5004, 0.599], ["C", 0.4979, 0.8344, 0.5975], ["C", 0.499, 0.3365, 0.5978], ["C", 0.6684, 0.6714, 0.5994], ["C", 0.8358, 0.0029, 0.5981], ["C", 0.6648, 0.1668, 0.5969], ["C", 0.8325, 0.5019, 0.5975], ["C", 0.9998, 0.8339, 0.5987], ["C", 0.9981, 0.3336, 0.5981], ["Si", 0.1664, 0.666, 0.5559], ["Si", 0.3314, 0.9982, 0.5562], ["Si", 0.166, 0.1661, 0.5567], ["Si", 0.3331, 0.5003, 0.5567], ["Si", 0.499, 0.833, 0.5558], ["Si", 0.4991, 0.3341, 0.5551], ["Si", 0.6672, 0.6682, 0.5566], ["Si", 0.8348, 0.0006, 0.5562], ["Si", 0.6664, 0.166, 0.5546], ["Si", 0.8339, 0.5011, 0.5549], ["Si", 0.0, 0.8339, 0.5565], ["Si", 0.0004, 0.3334, 0.5561], ["C", 0.1667, 0.5, 0.5419], ["C", 0.3333, 0.8333, 0.5419], ["C", 0.1667, 1.0, 0.5419], ["C", 0.3333, 0.3333, 0.5419], ["C", 0.5, 0.6667, 0.5419], ["C", 0.5, 0.1667, 0.5419], ["C", 0.6667, 0.5, 0.5419], ["C", 0.8333, 0.8333, 0.5419], ["C", 0.6667, 1.0, 0.5419], ["C", 0.8333, 0.3333, 0.5419], ["C", 0.0, 0.6667, 0.5419], ["C", 0.0, 0.1667, 0.5419], ["Si", 0.1667, 0.5, 0.4996], ["Si", 0.3333, 0.8333, 0.4996], ["Si", 0.1667, 1.0, 0.4996], ["Si", 0.3333, 0.3333, 0.4996], ["Si", 0.5, 0.6667, 0.4996], ["Si", 0.5, 0.1667, 0.4996], ["Si", 0.6667, 0.5, 0.4996], ["Si", 0.8333, 0.8333, 0.4996], ["Si", 0.6667, 1.0, 0.4996], ["Si", 0.8333, 0.3333, 0.4996], ["Si", 0.0, 0.6667, 0.4996], ["Si", 0.0, 0.1667, 0.4996], ["C", 0.1667, 0.6667, 0.4855], ["C", 0.3333, 0.0, 0.4855], ["C", 0.1667, 0.1667, 0.4855], ["C", 0.3333, 0.5, 0.4855], ["C", 0.5, 0.8333, 0.4855], ["C", 0.5, 0.3333, 0.4855], ["C", 0.6667, 0.6667, 0.4855], ["C", 0.8333, 0.0, 0.4855], ["C", 0.6667, 0.1667, 0.4855], ["C", 0.8333, 0.5, 0.4855], ["C", 0.0, 0.8333, 0.4855], ["C", 0.0, 0.3333, 0.4855], ["Si", 0.1667, 0.6667, 0.4434], ["Si", 0.3333, 0.0, 0.4434], ["Si", 0.1667, 0.1667, 0.4434], ["Si", 0.3333, 0.5, 0.4434], ["Si", 0.5, 0.8333, 0.4434], ["Si", 0.5, 0.3333, 0.4434], ["Si", 0.6667, 0.6667, 0.4434], ["Si", 0.8333, 0.0, 0.4434], ["Si", 0.6667, 0.1667, 0.4434], ["Si", 0.8333, 0.5, 0.4434], ["Si", 0.0, 0.8333, 0.4434], ["Si", 0.0, 0.3333, 0.4434], ["C", 1.0, 0.5, 0.4294], ["C", 0.1667, 0.8333, 0.4294], ["C", 0.0, 0.0, 0.4294], ["C", 0.1667, 0.3333, 0.4294], ["C", 0.3333, 0.6667, 0.4294], ["C", 0.3333, 0.1667, 0.4294], ["C", 0.5, 0.5, 0.4294], ["C", 0.6667, 0.8333, 0.4294], ["C", 0.5, 1.0, 0.4294], ["C", 0.6667, 0.3333, 0.4294], ["C", 0.8333, 0.6667, 0.4294], ["C", 0.8333, 0.1667, 0.4294], ["Si", 1.0, 0.5, 0.3871], ["Si", 0.1667, 0.8333, 0.3871], ["Si", 0.0, 0.0, 0.3871], ["Si", 0.1667, 0.3333, 0.3871], ["Si", 0.3333, 0.6667, 0.3871], ["Si", 0.3333, 0.1667, 0.3871], ["Si", 0.5, 0.5, 0.3871], ["Si", 0.6667, 0.8333, 0.3871], ["Si", 0.5, 1.0, 0.3871], ["Si", 0.6667, 0.3333, 0.3871], ["Si", 0.8333, 0.6667, 0.3871], ["Si", 0.8333, 0.1667, 0.3871], ["C", 0.1667, 0.6667, 0.3731], ["C", 0.3333, 0.0, 0.3731], ["C", 0.1667, 0.1667, 0.3731], ["C", 0.3333, 0.5, 0.3731], ["C", 0.5, 0.8333, 0.3731], ["C", 0.5, 0.3333, 0.3731], ["C", 0.6667, 0.6667, 0.3731], ["C", 0.8333, 0.0, 0.3731], ["C", 0.6667, 0.1667, 0.3731], ["C", 0.8333, 0.5, 0.3731], ["C", 0.0, 0.8333, 0.3731], ["C", 0.0, 0.3333, 0.3731], ["H", 0.1667, 0.6667, 0.3492], ["H", 0.3333, 0.0, 0.3492], ["H", 0.1667, 0.1667, 0.3492], ["H", 0.3333, 0.5, 0.3492], ["H", 0.5, 0.8333, 0.3492], ["H", 0.5, 0.3333, 0.3492], ["H", 0.6667, 0.6667, 0.3492], ["H", 0.8333, 0.0, 0.3492], ["H", 0.6667, 0.1667, 0.3492], ["H", 0.8333, 0.5, 0.3492], ["H", 0.0, 0.8333, 0.3492], ["H", 0.0, 0.3333, 0.3492], ["Si", 0.0022, 0.5001, 0.0023], ["Si", 0.1689, 0.8322, 0.9998], ["Si", 0.0033, 0.0083, 0.9998], ["Si", 0.1677, 0.3364, 0.0017], ["Si", 0.3292, 0.6617, 0.9988], ["Si", 0.3379, 0.1632, 0.0022], ["Si", 0.4959, 0.4937, 0.9995], ["Si", 0.6699, 0.8326, 0.9986], ["Si", 0.5016, 0.9982, 0.9994], ["Si", 0.6633, 0.3275, 0.0006], ["Si", 0.8281, 0.6596, 0.9994], ["Si", 0.8377, 0.1689, 0.0008], ["C", 0.168, 0.6674, 0.0149], ["C", 0.3348, 0.996, 0.0149], ["C", 0.1711, 0.1692, 0.0141], ["C", 0.3339, 0.5002, 0.0143], ["C", 0.4998, 0.8301, 0.012], ["C", 0.501, 0.3323, 0.0151], ["C", 0.6644, 0.6634, 0.0132], ["C", 0.8344, 0.0002, 0.014], ["C", 0.668, 0.1638, 0.014], ["C", 0.8318, 0.4964, 0.0139], ["C", 0.9988, 0.8339, 0.0117], ["C", 0.0011, 0.3333, 0.0157], ["Si", 0.1675, 0.6672, 0.0564], ["Si", 0.3337, 0.9987, 0.0565], ["Si", 0.1674, 0.1672, 0.0564], ["Si", 0.3335, 0.5003, 0.0562], ["Si", 0.4995, 0.8324, 0.0553], ["Si", 0.5004, 0.3336, 0.0566], ["Si", 0.6659, 0.6659, 0.0556], ["Si", 0.8332, 0.9997, 0.0561], ["Si", 0.6668, 0.1658, 0.0562], ["Si", 0.8325, 0.4991, 0.0562], ["Si", 0.9993, 0.8335, 0.0554], ["Si", 0.0, 0.3332, 0.057], ["C", 0.1667, 0.5, 0.0702], ["C", 0.3333, 0.8333, 0.0702], ["C", 0.1667, 1.0, 0.0702], ["C", 0.3333, 0.3333, 0.0702], ["C", 0.5, 0.6667, 0.0702], ["C", 0.5, 0.1667, 0.0702], ["C", 0.6667, 0.5, 0.0702], ["C", 0.8333, 0.8333, 0.0702], ["C", 0.6667, 1.0, 0.0702], ["C", 0.8333, 0.3333, 0.0702], ["C", 0.0, 0.6667, 0.0702], ["C", 0.0, 0.1667, 0.0702], ["Si", 0.1667, 0.5, 0.1125], ["Si", 0.3333, 0.8333, 0.1125], ["Si", 0.1667, 1.0, 0.1125], ["Si", 0.3333, 0.3333, 0.1125], ["Si", 0.5, 0.6667, 0.1125], ["Si", 0.5, 0.1667, 0.1125], ["Si", 0.6667, 0.5, 0.1125], ["Si", 0.8333, 0.8333, 0.1125], ["Si", 0.6667, 1.0, 0.1125], ["Si", 0.8333, 0.3333, 0.1125], ["Si", 0.0, 0.6667, 0.1125], ["Si", 0.0, 0.1667, 0.1125], ["C", 0.1667, 0.6667, 0.1266], ["C", 0.3333, 0.0, 0.1266], ["C", 0.1667, 0.1667, 0.1266], ["C", 0.3333, 0.5, 0.1266], ["C", 0.5, 0.8333, 0.1266], ["C", 0.5, 0.3333, 0.1266], ["C", 0.6667, 0.6667, 0.1266], ["C", 0.8333, 0.0, 0.1266], ["C", 0.6667, 0.1667, 0.1266], ["C", 0.8333, 0.5, 0.1266], ["C", 0.0, 0.8333, 0.1266], ["C", 0.0, 0.3333, 0.1266], ["Si", 0.1667, 0.6667, 0.1687], ["Si", 0.3333, 0.0, 0.1687], ["Si", 0.1667, 0.1667, 0.1687], ["Si", 0.3333, 0.5, 0.1687], ["Si", 0.5, 0.8333, 0.1687], ["Si", 0.5, 0.3333, 0.1687], ["Si", 0.6667, 0.6667, 0.1687], ["Si", 0.8333, 0.0, 0.1687], ["Si", 0.6667, 0.1667, 0.1687], ["Si", 0.8333, 0.5, 0.1687], ["Si", 0.0, 0.8333, 0.1687], ["Si", 0.0, 0.3333, 0.1687], ["C", 1.0, 0.5, 0.1827], ["C", 0.1667, 0.8333, 0.1827], ["C", 0.0, 0.0, 0.1827], ["C", 0.1667, 0.3333, 0.1827], ["C", 0.3333, 0.6667, 0.1827], ["C", 0.3333, 0.1667, 0.1827], ["C", 0.5, 0.5, 0.1827], ["C", 0.6667, 0.8333, 0.1827], ["C", 0.5, 1.0, 0.1827], ["C", 0.6667, 0.3333, 0.1827], ["C", 0.8333, 0.6667, 0.1827], ["C", 0.8333, 0.1667, 0.1827], ["Si", 1.0, 0.5, 0.225], ["Si", 0.1667, 0.8333, 0.225], ["Si", 0.0, 0.0, 0.225], ["Si", 0.1667, 0.3333, 0.225], ["Si", 0.3333, 0.6667, 0.225], ["Si", 0.3333, 0.1667, 0.225], ["Si", 0.5, 0.5, 0.225], ["Si", 0.6667, 0.8333, 0.225], ["Si", 0.5, 1.0, 0.225], ["Si", 0.6667, 0.3333, 0.225], ["Si", 0.8333, 0.6667, 0.225], ["Si", 0.8333, 0.1667, 0.225], ["C", 0.1667, 0.6667, 0.239], ["C", 0.3333, 0.0, 0.239], ["C", 0.1667, 0.1667, 0.239], ["C", 0.3333, 0.5, 0.239], ["C", 0.5, 0.8333, 0.239], ["C", 0.5, 0.3333, 0.239], ["C", 0.6667, 0.6667, 0.239], ["C", 0.8333, 0.0, 0.239], ["C", 0.6667, 0.1667, 0.239], ["C", 0.8333, 0.5, 0.239], ["C", 0.0, 0.8333, 0.239], ["C", 0.0, 0.3333, 0.239], ["H", 0.1667, 0.6667, 0.2629], ["H", 0.3333, 0.0, 0.2629], ["H", 0.1667, 0.1667, 0.2629], ["H", 0.3333, 0.5, 0.2629], ["H", 0.5, 0.8333, 0.2629], ["H", 0.5, 0.3333, 0.2629], ["H", 0.6667, 0.6667, 0.2629], ["H", 0.8333, 0.0, 0.2629], ["H", 0.6667, 0.1667, 0.2629], ["H", 0.8333, 0.5, 0.2629], ["H", 0.0, 0.8333, 0.2629], ["H", 0.0, 0.3333, 0.2629], ["O", 0.0685, 0.846, 0.7808], ["O", 0.8179, 0.6419, 0.9627], ["O", 0.1171, 0.6523, 0.7513], ["O", 0.1512, 0.7978, 0.6496], ["La", 0.462, 0.1597, 0.8663], ["O", 0.9058, 0.2491, 0.7972], ["La", 0.6917, 0.7149, 0.6842], ["Be", 0.027, 0.0065, 0.6835], ["O", 0.0146, 0.5006, 0.9662], ["O", 0.135, 0.8311, 0.8988], ["O", 0.7855, 0.5827, 0.8997], ["O", 0.8069, 0.161, 0.6473], ["O", 0.8309, 0.8752, 0.9011], ["O", 0.7103, 0.2934, 0.7285], ["Be", 0.0152, 0.7036, 0.7624], ["O", 0.8221, 0.2559, 0.8989], ["Be", 0.8009, 0.0202, 0.7204], ["La", 0.3213, 0.369, 0.6839], ["O", 0.3596, 0.1759, 0.6478], ["O", 0.6944, 0.0246, 0.6957], ["O", 0.4769, 0.1588, 0.9162], ["O", 0.4058, 0.7405, 0.7523], ["O", 0.3036, 0.0431, 0.7477], ["Be", 0.1268, 0.1298, 0.7982], ["La", 0.9965, 0.9676, 0.8627], ["O", 0.6931, 0.5147, 0.7047], ["O", 0.4363, 0.4466, 0.8982], ["Be", 0.3653, 0.2644, 0.808], ["Be", 0.1207, 0.6357, 0.7161], ["La", 0.447, 0.5599, 0.8012], ["O", 0.708, 0.9501, 0.7499], ["O", 0.1545, 0.4872, 0.7096], ["O", 0.9547, 0.1803, 0.7235], ["Be", 0.9751, 0.6366, 0.6637], ["O", 0.1491, 0.3279, 0.6493], ["O", 0.4792, 0.4756, 0.9632], ["Be", 0.1636, 0.9954, 0.7649], ["O", 0.0315, 0.2021, 0.9149], ["O", 0.325, 0.6791, 0.6484], ["Be", 0.3148, 0.1156, 0.7155], ["La", 0.5695, 0.8401, 0.853], ["O", 0.5046, 0.0106, 0.9622], ["O", 0.1051, 0.4819, 0.9156], ["O", 0.7006, 0.7162, 0.8274], ["O", 0.1731, 0.8327, 0.9633], ["O", 0.2173, 0.5523, 0.7916], ["La", 0.1033, 0.3504, 0.7614], ["Be", 0.5729, 0.8205, 0.7657], ["O", 0.1638, 0.1138, 0.7035], ["O", 0.3034, 0.6398, 0.9621], ["O", 0.6833, 0.8376, 0.9623], ["O", 0.8633, 0.6484, 0.7506], ["La", 0.8352, 0.4364, 0.9296], ["O", 0.8851, 0.5334, 0.8134], ["Be", 0.1478, 0.4969, 0.9494], ["La", 0.7332, 0.3079, 0.7876], ["La", 0.7262, 0.5293, 0.8494], ["La", 0.1096, 0.5862, 0.8317], ["O", 0.7027, 0.2825, 0.847], ["O", 0.9787, 0.0519, 0.8159], ["La", 0.4958, 0.9805, 0.7264], ["Be", 0.0157, 0.1977, 0.9508], ["O", 0.2841, 0.8197, 0.7987], ["O", 0.4503, 0.6246, 0.7037], ["O", 0.2267, 0.1418, 0.8771], ["Be", 0.4251, 0.348, 0.7496], ["La", 0.905, 0.3221, 0.69], ["La", 0.2979, 0.2618, 0.9295], ["O", 0.9977, 0.9906, 0.6504], ["O", 0.3568, 0.4454, 0.7494], ["O", 0.5358, 0.8168, 0.9061], ["O", 0.1545, 0.341, 0.9644], ["O", 0.6463, 0.3048, 0.9641], ["O", 0.4669, 0.2984, 0.7785], ["O", 0.1147, 0.8363, 0.8407], ["O", 0.2628, 0.0773, 0.8035], ["O", 0.3608, 0.6082, 0.8463], ["Be", 0.0343, 0.0832, 0.727], ["O", 0.3564, 0.1542, 0.9662], ["Be", 0.1858, 0.8902, 0.808], ["La", 0.832, 0.831, 0.7779], ["O", 0.9737, 0.6044, 0.6991], ["Be", 0.5012, 0.1584, 0.9508], ["Be", 0.8901, 0.135, 0.8209], ["O", 0.5971, 0.68, 0.76], ["Be", 0.8228, 0.2436, 0.8621], ["O", 0.9799, 0.5016, 0.6479], ["Be", 0.2094, 0.8595, 0.8684], ["Be", 0.6176, 0.3583, 0.7166], ["Be", 0.0055, 0.3309, 0.8987], ["Be", 0.4497, 0.9158, 0.7959], ["O", 0.3718, 0.9051, 0.8671], ["O", 0.5123, 0.0724, 0.7843], ["O", 0.3856, 0.0534, 0.6943], ["Be", 0.3054, 0.6263, 0.7017], ["O", 0.5086, 0.0163, 0.6479], ["O", 0.0179, 0.0445, 0.9629], ["La", 0.2529, 0.3711, 0.8621], ["O", 0.0815, 0.0848, 0.7618], ["La", 0.6079, 0.641, 0.9252], ["La", 0.3339, 0.8253, 0.9251], ["La", 0.986, 0.8347, 0.9348], ["Be", 0.6765, 0.0121, 0.6616], ["Be", 0.2569, 0.696, 0.7717], ["O", 0.9016, 0.9352, 0.7092], ["O", 0.018, 0.3565, 0.8612], ["Be", 0.8438, 0.5827, 0.7196], ["O", 0.8489, 0.6631, 0.6494], ["O", 0.5093, 0.509, 0.6494], ["Be", 0.4528, 0.6151, 0.7392], ["O", 0.232, 0.2964, 0.8055], ["O", 0.4469, 0.2915, 0.7195], ["O", 0.7948, 0.0832, 0.8501], ["O", 0.6634, 0.8643, 0.6477], ["O", 0.2723, 0.7515, 0.6992], ["Be", 0.26, 0.7585, 0.6652], ["La", 0.7503, 0.0262, 0.9226], ["Be", 0.4148, 0.0808, 0.6625], ["O", 0.8633, 0.1803, 0.9641], ["O", 0.5493, 0.8487, 0.8005], ["O", 0.4663, 0.3605, 0.835], ["Be", 0.3972, 0.1204, 0.7768]]}, "definitions": "The barrier for holes is the channel's valence edge less the insulator's, and that for electrons is the insulator's conduction edge less the channel's. By our own rule, the glass's valence edge passes over one filled level for every 20 anions, which in oxides usually puts it 0.2 to 0.7 eV under the highest, and with nitrogen can put it further. Its conduction edge passes over up to as many empty levels that are spread over fewer than ten atoms.", "run_times": ["r²SCAN and HSE06 on the channel's crystal (8 atoms): 8 s on 16 vCPUs (Intel Xeon).", "melt, quench and vibrations of the glass with PET-MAD, 6 runs (121 atoms): 1,888 to 3,531 s each on 4 vCPUs (AMD EPYC, Intel Xeon).", "r²SCAN relaxation of the glass in the DFT code, 6 runs (121 atoms): 125 to 384 s each on 16 vCPUs (AMD EPYC, Intel Xeon).", "levels of the glass in the DFT code, once with HSE06 and twice with dielectric-dependent PBE0, 6 runs (121 atoms): 211 to 753 s each on 16 vCPUs (AMD EPYC, Intel Xeon).", "melt and quench of the insulator on the channel with PET-MAD, 10 runs (290 atoms): 890 to 1,743 s each on 16 vCPUs (AMD EPYC, Intel Xeon).", "r²SCAN relaxation of the stack in the DFT code, 10 runs (386 atoms): 164 to 440 s each on 16 vCPUs (AMD EPYC, Intel Xeon)."]}